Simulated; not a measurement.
{"formula": "SrIr2Ga5", "space_group": "Immm", "property": "optical response and colour of a metal", "method": {"name": "r²SCAN", "program": "dft", "known_error": "In our tests on 21 metals, its reflectance near 633 nm missed the measured one by 4 percentage points in the median, but by 19 to 28 in copper, TiN and AuAl₂, and in an earlier test by 38 in VN."}, "notes": ["The spectrum is that of independent particles, without local fields or spin–orbit coupling. The free electrons' damping isn't calculated, but taken as 0.1 eV. The transitions between bands are smeared by 0.1 eV, and their lifetimes, which would smooth peaks and dips, are left out.", "A reflectance is a flat surface's at normal incidence, and the colour is that of its mirror reflection in daylight. They and ε are means over polarisations. The film is free-standing and has that mean ε, and the sunlight is AM1.5G. The sphere is far smaller than the wavelength, and a value for a range is a mean over photon energy.", "The lowest plasmon is taken as the first energy at which ε₁ rises through zero with an ε₂ under 2, or under 5 if that zero is sharp. The strongest peak of energy loss can lie far higher. Over 8 eV ε₁ often grazes zero, so the plasmon can be many eV wide, and another zero could have counted. Its energy hasn't been tested against measurement."], "structure": {"cell": {"a": 4.05, "b": 7.193, "c": 10.329}, "sites": [["Sr", "2a", 0, 0, 0], ["Ir", "4j", 0.5, 0, 0.27], ["Ga", "2d", 0.5, 0, 0.5], ["Ga", "8l", 0, 0.1979, 0.3462]], "relaxed_in": "r²SCAN", "starting_structure": "a calculated one from the Alexandria database"}, "values": {"unscreened_plasma_energy_of_free_electrons_eV": 4.66, "least_unscreened_plasma_energy_over_polarisations_eV": 4.26, "polarisation_of_plasmon_and_onset": "along a", "lowest_plasmon_eV": 14.17, "interband_onset_eV": null, "reflectance_percent": {"450 nm": 55, "550 nm": 54, "633 nm": 53, "650 nm": 53}, "permittivity_at_633_nm": {"ε1": -1.5, "ε2": 17}, "interband_ε2": {"0.5 eV": 47, "0.75 eV": 43, "1 eV": 37, "1.25 eV": 24, "1.5 eV": 22, "2 eV": 17, "3 eV": 8.6, "5 eV": 7.6}, "plasmonic_quality_−ε1/ε2_at_633_nm": 0.09, "colour_CIELAB": {"L*": 79, "a*": -1, "b*": -1, "C*": 1}, "sunlight_absorbed_by_an_opaque_piece_percent": 40, "daylight_through_a_10_nm_film_percent": 26, "width_of_hyperbolic_range_eV": 0.0, "absorption_of_a_small_sphere_in_water_um2_per_um3": {"400 to 700 nm": 20, "700 to 1350 nm": 6.1}, "mean_interband_ε2_from_800_to_2500_nm": 34}, "ground_state": {"method": "r²SCAN", "program": "dft", "energy_above_hull_meV_per_atom": 31, "magnetic_order": "none"}, "notes_on_the_results": {"notes": ["The free electrons' plasma energy is 4.66 eV (5.3 along a, 4.3 along b and 4.3 along c). The plasmon is given for light polarised along a, where the crystal conducts best. That polarisation's ε₁ first rises through zero at 1.95 eV, but with an ε₂ of 16 that is too damped to count as a plasmon. The lowest zero that is sharp, or has little loss, is the plasmon at 14.17 eV.", "Up to 8 eV, the mean ε₂ of the transitions between bands has a local peak of 9.6 at 4.4 eV. For light polarised along a, the ε₂ of the transitions between bands is already over 1 at 0.3 eV, the lowest energy that is looked at, so no onset is given. A clear window, in which it stays under 1 just above the plasmon, is looked for only where the plasmon lies under 5 eV.", "At 633 nm, by axis, ε is 0.09 + 17i along a, −6.9 + 20i along b and 2.3 + 15i along c. Depending on the polarisation, it reflects 51% along a, 61% along b and 47% along c, a contrast of 14 points.", "Between 0.5 and 5 eV, a small sphere of it in water absorbs with its most prominent peak at 3.20 eV, where its cross-section for each volume is 46 μm² per μm³ and ε is −2.7 + 5.2i for the polarisation that absorbs most. By 5 eV that cross-section has risen further, to 63. The sphere's plasmon needs ε₁ near −3.5 and a small ε₂.", "From 1.72 eV to 2.67 eV, ε₁ is negative for one polarisation and positive for another, and that is the widest of several such stretches. But to count as hyperbolic it has to be larger in size than ε₂ in both, and no such range is 0.05 eV wide. Within that stretch it comes nearest at 1.96 eV, where ε is 0.10 + 17i along a, −6.9 + 20i along b and 2.3 + 15i along c."]}, "run_times": {"this_property": ["r²SCAN single point with independent-particle optics (8 atoms, 432 k-points, 216-point k-mesh for the optics, 117 bands, k·p interpolation between the k-points): 1.8 min on 4 vCPUs (AMD EPYC)."]}}